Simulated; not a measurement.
{"case": "Al in place of Ga or In at the interface of In₀.₅Ga₀.₅As on InP(001)", "method": "The results below are calculated by density functional theory, and not measured. Each follows the name of its functional. The learned potential PET-MAD relaxed 102 starting structures. From its lowest, r²SCAN in our DFT code (PAW, 500 eV, Gaussian smearing of 0.1 eV) relaxed 10 to 0.02 eV/Å on a shifted 3×3 k-mesh, and gave the listed sites' values on 5×5. The cell keeps the clean superlattice's size. HSE06, also in our DFT code, ran on the whole cell at r²SCAN's structures. Its value is its difference from r²SCAN on 2×2, added to r²SCAN's. Taking that on 2×2 with another shift instead moves the energies and shifts that are given by up to 0.01 eV. Band edges are the bulk crystal's in the same functional, placed in the cell by the potential at its atoms. For the lower density, only each region's lowest site, and any undistorted rival of a distorted one, were relaxed again by r²SCAN in a wider cell, with spin where they had it and values on 3×3. The meshes leave a change of under about 0.03 eV between the densities unresolved. A site has spin only where a moment is given. Nothing has spin–orbit coupling.", "check_against_measurements": "Eight partition energies, of B, P and As between Si or Ge and SiGe and of Be and Zn at junctions on GaAs and InP, were compared with values worked out from measured concentrations, after scaling to the measured alloy where that differed. r²SCAN had the preferred side right in all eight and missed them by 0.05 eV (root mean square), and HSE06 by 0.07 eV, against 0.12 eV for guessing no preference. Arsenic was tested only against Ge, and the values on Si are means over two ordered alloys, of which that with 25% Ge gave P no preference. No measurement tested the segregation energies to the interface itself, the shifts, the offsets, any interstitial, any other dopant or host, or any other sort of junction.", "numerical_checks": "In 13 cases at such junctions, r²SCAN single points in VASP came within 0.02 eV of our DFT code's for one segregation energy each and any shift, and a finer k-mesh moved those by up to 0.02 eV. A longer search found no lower site for that energy. In eight more, with Li, Na, Cu, Br, Tl, Pb, Sc and Cd, r²SCAN in VASP came within 0.03 eV.", "limits": "This is one ordered interface at 0 K, with one dopant atom in each cell. It has no steps, dislocations, vacancies, clusters or second phases, which can dominate a real sample, and nothing tests whether so much of the dopant would dissolve.", "interface": "Calculated figures here are r²SCAN's, unless another method is named. The cell is a coherent (001) superlattice of 28 Å of InP and 31 Å of In₀.₅Ga₀.₅As, in the zinc-blende structure, at r²SCAN's lattice constant of InP (a = 5.907 Å). The In₀.₅Ga₀.₅As is stretched by 0.3% in the plane. The In₀.₅Ga₀.₅As is an ordered stand-in for the random alloy, in which every As has two In and two Ga neighbours. Its cations have the CuAu order, along an axis in the interface's plane. At both interfaces the InP ends in In, which bonds to As. The atoms and the period were relaxed in r²SCAN from the ideal lattice's sites. No intermixed or stepped interface was tried, and there are no dislocations.", "definitions": "The segregation energy is that of the cell with Al on the lowest site found at the interface, less that with it on the lowest found in one side's interior, both in place of Ga or In. It is negative where the dopant prefers the interface, which reaches from about 4.0 Å under the boundary to 3.0 Å over it. The boundary is the height at which InP, below, meets In₀.₅Ga₀.₅As. The energies in sites count from that lowest site at the interface. Every cell is neutral and has one dopant, so in an interior too the dopants form a sheet. Its carriers can pass to the other side, 1 to 2 nm away, so that reference isn't a bulk crystal's at a set Fermi level. The shift is the rise that the dopant gives to the bands of In₀.₅Ga₀.₅As against those of InP, from the electrostatic potential at each side's deep atoms, followed along its slope to the boundary. Only one of the cell's two interfaces is doped. An offset is the edge of In₀.₅Ga₀.₅As less that of InP. Sites that replace different atoms are compared at the chemical potentials that the crystals InP, InAs and GaAs set. It wasn't tried in place of P or As or as an interstitial, where it may lie lower.", "dopant_density_in_1e14_per_cm2": 1.43, "segregation_energy_eV": {"from the interior of InP": {"r2SCAN": -0.03, "HSE06": -0.02}, "from the interior of In₀.₅Ga₀.₅As": {"r2SCAN": -0.16, "HSE06": -0.16}}, "band_offset_shift_eV": {"r2SCAN": 0.01, "HSE06": 0.01}, "lowest_site_at_the_interface": {"relaxed_in": "r2SCAN", "place": "the third atomic layer of InP", "sort": "in place of In", "height_over_the_boundary_A": -3.8, "neighbours": "4 P at 2.40 to 2.41 Å", "replaces_atom": 65}, "partition_energy_eV": {"inside In₀.₅Ga₀.₅As less inside InP": {"r2SCAN": 0.14, "HSE06": 0.13}}, "band_offsets_eV": {"r2SCAN": {"clean": {"valence": 0.36, "conduction": -0.4}, "doped": {"valence": 0.37, "conduction": -0.39}}, "HSE06": {"clean": {"valence": 0.4, "conduction": -0.36}, "doped": {"valence": 0.41, "conduction": -0.35}}}, "at_a_lower_density_in_r2SCAN": {"dopant_density_in_1e14_per_cm2": 0.72, "segregation_energy_eV": {"from the interior of InP": -0.02, "from the interior of In₀.₅Ga₀.₅As": -0.18}, "band_offset_shift_eV": 0.0, "neighbours_at_the_interface": "4 P at 2.40 Å"}, "sites": [{"relaxed_in": "r2SCAN", "place": "the interior of InP", "sort": "in place of In", "height_over_the_boundary_A": -15.6, "neighbours": "4 P at 2.41 Å", "replaces_atom": 33, "counts_as_the_interface": false, "energy_eV": {"r2SCAN": 0.03, "HSE06": 0.02}}, {"relaxed_in": "r2SCAN", "place": "the seventh atomic layer of InP", "sort": "in place of In", "height_over_the_boundary_A": -9.7, "neighbours": "4 P at 2.41 Å", "replaces_atom": 49, "counts_as_the_interface": false, "energy_eV": {"r2SCAN": 0.02}}, {"relaxed_in": "r2SCAN", "place": "the third atomic layer of InP", "sort": "in place of In", "height_over_the_boundary_A": -3.8, "neighbours": "4 P at 2.40 to 2.41 Å", "replaces_atom": 65, "counts_as_the_interface": true, "energy_eV": {"r2SCAN": 0.0, "HSE06": 0.0}, "band_offset_shift_eV": {"r2SCAN": 0.01, "HSE06": 0.01}}, {"relaxed_in": "r2SCAN", "place": "the third atomic layer of InP", "sort": "in place of In", "height_over_the_boundary_A": -3.7, "neighbours": "4 P at 2.41 to 2.42 Å", "replaces_atom": 67, "counts_as_the_interface": true, "energy_eV": {"r2SCAN": 0.06, "HSE06": 0.05}, "band_offset_shift_eV": {"r2SCAN": 0.0, "HSE06": 0.0}}, {"relaxed_in": "r2SCAN", "place": "the first atomic layer of InP", "sort": "in place of In", "height_over_the_boundary_A": -0.8, "neighbours": "2 P at 2.41 Å and 2 As at 2.48 Å", "replaces_atom": 73, "counts_as_the_interface": true, "energy_eV": {"r2SCAN": 0.07}, "band_offset_shift_eV": {"r2SCAN": 0.01}}, {"relaxed_in": "r2SCAN", "place": "the first atomic layer of InP", "sort": "in place of In", "height_over_the_boundary_A": -0.8, "neighbours": "2 P at 2.41 Å and 2 As at 2.49 Å", "replaces_atom": 75, "counts_as_the_interface": true, "energy_eV": {"r2SCAN": 0.13}, "band_offset_shift_eV": {"r2SCAN": 0.01}}, {"relaxed_in": "r2SCAN", "place": "the interior of In₀.₅Ga₀.₅As", "sort": "in place of In", "height_over_the_boundary_A": 14.0, "neighbours": "4 As at 2.49 Å", "replaces_atom": 113, "counts_as_the_interface": false, "energy_eV": {"r2SCAN": 0.18}}, {"relaxed_in": "r2SCAN", "place": "the interior of In₀.₅Ga₀.₅As", "sort": "in place of Ga", "height_over_the_boundary_A": 14.0, "neighbours": "4 As at 2.48 Å", "replaces_atom": 115, "counts_as_the_interface": false, "energy_eV": {"r2SCAN": 0.16, "HSE06": 0.16}}], "change_in_an_electrons_potential_energy": {"about": "In r²SCAN, with the dopant on that lowest site: the median over the other atoms in slices of 4 Å, against the deep atoms of InP.", "height_over_the_boundary_A": [-26, -22, -19, -14, -10, -6, -2, 2, 6, 10, 14, 18, 22, 26, 29], "eV": [0.0, 0.0, 0.0, 0.0, 0.01, 0.01, 0.0, 0.01, 0.0, 0.0, 0.0, 0.0, 0.0, 0.0, 0.0]}, "structures": {"about": "Cartesian positions in Å, both relaxed in r²SCAN. The doped one has the lowest site at the interface, and began from PET-MAD's relaxed structure. Atoms count from 1.", "cell": [[8.3534, 0.0, 0.0], [0.0, 8.3534, 0.0], [0.0, 0.0, 59.037]], "boundary_z": 28.12, "clean": ["In 0.000 0.000 0.768", "In 4.177 4.177 0.768", "In 4.176 0.000 0.716", "In 0.000 4.177 0.716", "P 2.101 0.021 2.221", "P 6.277 4.197 2.221", "P 6.252 -0.022 2.221", "P 2.076 4.154 2.221", "In 2.088 2.088 3.721", "In 6.265 6.264 3.720", "In 2.088 6.264 3.679", "In 6.265 2.088 3.679", "P 4.186 2.090 5.176", "P 0.010 6.267 5.176", "P 4.166 6.262 5.176", "P -0.011 2.085 5.176", "In 0.000 -0.001 6.656", "In 4.176 4.176 6.656", "In 4.176 -0.001 6.651", "In 0.000 4.176 6.650", "P 2.089 0.001 8.130", "P 6.266 4.178 8.130", "P 6.264 -0.003 8.130", "P 2.087 4.174 8.130", "In 2.088 2.087 9.609", "In 6.265 6.264 9.609", "In 2.088 6.264 9.604", "In 6.264 2.088 9.604", "P 4.177 2.088 11.083", "P 0.001 6.264 11.083", "P 4.175 6.264 11.083", "P -0.002 2.087 11.083", "In -0.001 -0.001 12.560", "In 4.176 4.176 12.560", "In 4.176 -0.001 12.560", "In 0.000 4.176 12.560", "P 2.088 -0.001 14.037", "P 6.264 4.176 14.037", "P 6.265 -0.001 14.037", "P 2.088 4.176 14.037", "In 2.088 2.088 15.514", "In 6.264 6.264 15.514", "In 2.088 6.264 15.514", "In 6.264 2.088 15.514", "P 4.176 2.087 16.990", "P -0.001 6.263 16.990", "P 4.176 6.265 16.990", "P 0.000 2.089 16.990", "In -0.001 -0.001 18.465", "In 4.176 4.176 18.465", "In 4.176 -0.001 18.469", "In -0.001 4.176 18.469", "P 2.085 -0.002 19.944", "P 6.262 4.175 19.944", "P 6.267 0.001 19.944", "P 2.090 4.178 19.944", "In 2.087 2.088 21.418", "In 6.264 6.265 21.418", "In 2.088 6.265 21.423", "In 6.264 2.088 21.423", "P 4.173 2.078 22.897", "P -0.004 6.255 22.897", "P 4.178 6.275 22.898", "P 0.002 2.098 22.898", "In -0.001 0.000 24.353", "In 4.175 4.177 24.353", "In 4.176 0.000 24.395", "In -0.001 4.177 24.395", "P 2.066 -0.012 25.853", "P 6.242 4.165 25.853", "P 6.285 0.013 25.853", "P 2.109 4.189 25.853", "In 2.088 2.089 27.306", "In 6.264 6.266 27.306", "In 2.088 6.266 27.358", "In 6.265 2.089 27.358", "As 4.150 1.977 28.914", "As -0.026 6.154 28.914", "As 4.202 6.379 28.914", "As 0.026 2.202 28.914", "In -0.002 0.001 30.340", "In 4.175 4.178 30.341", "Ga 4.175 0.001 30.397", "Ga -0.001 4.178 30.397", "As 2.157 -0.106 31.833", "As 6.334 4.071 31.833", "As 6.193 0.108 31.834", "As 2.017 4.284 31.834", "In 2.087 2.089 33.274", "In 6.263 6.266 33.274", "Ga 2.087 6.266 33.320", "Ga 6.264 2.090 33.320", "As 4.248 2.003 34.763", "As 0.071 6.180 34.763", "As 4.103 6.353 34.763", "As -0.073 2.176 34.763", "In -0.001 0.001 36.225", "In 4.175 4.178 36.225", "Ga 4.176 0.001 36.231", "Ga -0.001 4.178 36.231", "As 2.169 -0.085 37.693", "As 6.346 4.092 37.693", "As 6.182 0.087 37.693", "As 2.005 4.264 37.694", "In 2.087 2.089 39.156", "In 6.264 6.266 39.156", "Ga 2.087 6.266 39.161", "Ga 6.264 2.089 39.162", "As 4.258 2.006 40.624", "As 0.081 6.183 40.624", "As 4.094 6.350 40.624", "As -0.083 2.173 40.624", "In -0.001 0.001 42.090", "In 4.176 4.178 42.090", "Ga 4.175 0.001 42.090", "Ga -0.001 4.178 42.090", "As 2.171 -0.082 43.555", "As 6.347 4.094 43.555", "As 6.181 0.084 43.555", "As 2.004 4.261 43.555", "In 2.088 2.089 45.021", "In 6.264 6.266 45.021", "Ga 2.088 6.266 45.021", "Ga 6.265 2.089 45.021", "As 4.260 2.006 46.486", "As 0.083 6.183 46.486", "As 4.093 6.348 46.487", "As -0.084 2.171 46.487", "In -0.001 0.000 47.954", "In 4.176 4.177 47.954", "Ga 4.176 0.000 47.950", "Ga -0.001 4.177 47.950", "As 2.174 -0.081 49.417", "As 6.350 4.095 49.417", "As 6.178 0.083 49.417", "As 2.002 4.259 49.417", "In 2.088 2.089 50.886", "In 6.265 6.266 50.885", "Ga 2.088 6.265 50.879", "Ga 6.265 2.089 50.880", "As 4.263 2.015 52.348", "As 0.086 6.192 52.348", "As 4.090 6.338 52.348", "As -0.087 2.161 52.348", "In 0.000 0.000 53.837", "In 4.177 4.176 53.837", "Ga 4.176 0.000 53.791", "Ga 0.000 4.176 53.791", "As 2.195 -0.071 55.278", "As 6.372 4.106 55.278", "As 6.158 0.070 55.277", "As 1.981 4.247 55.277", "In 2.088 2.088 56.770", "In 6.265 6.265 56.770", "Ga 2.088 6.264 56.714", "Ga 6.265 2.088 56.714", "As 4.289 2.114 58.197", "As 0.112 6.291 58.197", "As 4.064 6.239 58.197", "As -0.112 2.062 58.197"], "doped": ["In 0.011 -0.022 0.767", "In 4.187 4.155 0.766", "In 4.187 -0.022 0.714", "In 0.011 4.155 0.714", "P 2.112 -0.001 2.222", "P 6.288 4.176 2.221", "P 6.263 -0.044 2.222", "P 2.087 4.133 2.221", "In 2.099 2.066 3.724", "In 6.275 6.242 3.724", "In 2.099 6.242 3.682", "In 6.275 2.066 3.682", "P 4.197 2.069 5.183", "P 0.020 6.245 5.182", "P 4.177 6.239 5.183", "P 0.000 2.064 5.182", "In 0.010 -0.023 6.663", "In 4.187 4.154 6.666", "In 4.187 -0.023 6.659", "In 0.010 4.154 6.659", "P 2.099 -0.020 8.140", "P 6.277 4.156 8.143", "P 6.275 -0.025 8.140", "P 2.096 4.152 8.143", "In 2.097 2.064 9.623", "In 6.276 6.244 9.623", "In 2.097 6.244 9.618", "In 6.276 2.065 9.618", "P 4.188 2.064 11.098", "P 0.011 6.245 11.102", "P 4.185 6.244 11.098", "P 0.009 2.063 11.102", "In 0.010 -0.022 12.587", "In 4.186 4.154 12.573", "In 4.186 -0.022 12.579", "In 0.009 4.154 12.577", "P 2.102 -0.022 14.064", "P 6.272 4.155 14.053", "P 6.270 -0.022 14.064", "P 2.100 4.155 14.053", "In 2.103 2.072 15.538", "In 6.269 6.238 15.537", "In 2.103 6.238 15.538", "In 6.269 2.072 15.538", "P 4.186 2.080 17.027", "P 0.009 6.237 17.006", "P 4.186 6.231 17.027", "P 0.009 2.073 17.006", "In 0.009 -0.021 18.470", "In 4.185 4.155 18.535", "In 4.185 -0.021 18.485", "In 0.009 4.155 18.493", "P 2.090 -0.022 19.950", "P 6.294 4.155 20.000", "P 6.281 -0.019 19.950", "P 2.076 4.157 20.000", "In 2.070 2.045 21.451", "In 6.299 6.267 21.451", "In 2.070 6.267 21.457", "In 6.299 2.045 21.456", "P 4.182 2.057 22.887", "P 0.005 6.343 22.985", "P 4.187 6.256 22.887", "P 0.011 1.970 22.985", "Al 0.008 -0.020 24.339", "In 4.185 4.156 24.330", "In 4.185 -0.020 24.372", "In 0.008 4.156 24.372", "P 1.973 -0.032 25.726", "P 6.253 4.144 25.819", "P 6.397 -0.009 25.726", "P 2.117 4.168 25.819", "In 2.074 2.044 27.230", "In 6.295 6.269 27.230", "In 2.071 6.269 27.281", "In 6.297 2.043 27.281", "As 4.160 1.935 28.816", "As -0.019 6.137 28.864", "As 4.208 6.379 28.815", "As 0.035 2.177 28.863", "In 0.008 -0.020 30.291", "In 4.185 4.157 30.228", "Ga 4.185 -0.020 30.327", "Ga 0.008 4.157 30.339", "As 2.173 -0.127 31.773", "As 6.330 4.050 31.756", "As 6.197 0.086 31.773", "As 2.041 4.263 31.756", "In 2.102 2.073 33.209", "In 6.269 6.240 33.209", "Ga 2.103 6.241 33.255", "Ga 6.267 2.072 33.255", "As 4.257 1.984 34.707", "As 0.082 6.155 34.695", "As 4.114 6.329 34.707", "As -0.064 2.158 34.695", "In 0.009 -0.020 36.158", "In 4.186 4.157 36.173", "Ga 4.186 -0.020 36.176", "Ga 0.009 4.156 36.172", "As 2.176 -0.106 37.637", "As 6.358 4.071 37.641", "As 6.196 0.066 37.637", "As 2.014 4.242 37.640", "In 2.097 2.067 39.105", "In 6.276 6.246 39.105", "Ga 2.097 6.246 39.110", "Ga 6.276 2.067 39.110", "As 4.268 1.984 40.575", "As 0.092 6.162 40.578", "As 4.105 6.329 40.575", "As -0.072 2.151 40.578", "In 0.010 -0.020 42.047", "In 4.187 4.156 42.044", "Ga 4.187 -0.020 42.045", "Ga 0.010 4.156 42.047", "As 2.182 -0.103 43.515", "As 6.358 4.073 43.515", "As 6.192 0.063 43.515", "As 2.016 4.239 43.515", "In 2.100 2.068 44.984", "In 6.276 6.244 44.984", "Ga 2.099 6.244 44.984", "Ga 6.275 2.068 44.984", "As 4.271 1.986 46.454", "As 0.094 6.163 46.453", "As 4.104 6.326 46.453", "As -0.072 2.150 46.453", "In 0.011 -0.021 47.925", "In 4.188 4.156 47.925", "Ga 4.188 -0.021 47.920", "Ga 0.011 4.156 47.920", "As 2.185 -0.102 49.391", "As 6.362 4.074 49.391", "As 6.191 0.061 49.391", "As 2.014 4.237 49.391", "In 2.099 2.067 50.863", "In 6.276 6.244 50.863", "Ga 2.099 6.244 50.857", "Ga 6.276 2.068 50.857", "As 4.274 1.995 52.329", "As 0.097 6.172 52.329", "As 4.102 6.316 52.329", "As -0.075 2.140 52.329", "In 0.011 -0.021 53.821", "In 4.188 4.156 53.821", "Ga 4.188 -0.021 53.775", "Ga 0.011 4.155 53.775", "As 2.206 -0.091 55.265", "As 6.383 4.085 55.266", "As 6.169 0.048 55.265", "As 1.993 4.225 55.266", "In 2.099 2.067 56.762", "In 6.276 6.244 56.762", "Ga 2.099 6.244 56.705", "Ga 6.276 2.067 56.705", "As 4.300 2.092 58.191", "As 0.123 6.269 58.192", "As 4.076 6.217 58.191", "As -0.101 2.040 58.192"]}, "run_times": ["r²SCAN relaxation in our DFT code, 11 runs (160 atoms): 236 to 479 s each on 16 vCPUs (AMD EPYC).", "search of the dopant's sites with the learned potential PET-MAD (160 atoms): 127 s on 16 vCPUs (Intel Xeon).", "r²SCAN single point in our DFT code, 12 runs (2 to 160 atoms): 6 to 206 s each on 16 vCPUs (AMD EPYC, Intel Xeon).", "r²SCAN single point in our DFT code (160 atoms): 362 s on 60 vCPUs (Intel Xeon).", "r²SCAN single point in our DFT code, 12 runs (160 to 320 atoms): 257 to 577 s each on 32 vCPUs (AMD EPYC).", "HSE06 single point in our DFT code, 10 runs (160 atoms): 168 to 208 s each on 32 vCPUs (AMD EPYC).", "HSE06 single point in our DFT code, 2 runs (2 atoms): 9 to 14 s each on 16 vCPUs (AMD EPYC).", "r²SCAN relaxation in our DFT code, 4 runs (320 atoms): 201 to 440 s each on 32 vCPUs (AMD EPYC).", "r²SCAN band edges of a bulk crystal in our DFT code, 4 runs (2 to 8 atoms): 5 to 19 s each on 16 vCPUs (AMD EPYC).", "HSE06 band edges of a bulk crystal in our DFT code, 2 runs (2 to 8 atoms): 9 to 37 s each on 16 vCPUs (AMD EPYC)."]}